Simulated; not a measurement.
{"formula": "TaSb3S8", "space_group": "R-3m", "property": "lattice thermal conductivity", "of": {"temperature_K": 300}, "method": {"name": "the phonons' Boltzmann equation with three-phonon, four-phonon and isotope scattering but none by electrons, and wave-like tunnelling between branches, on forces from r²SCAN+rVV10", "program": "The DFT code, phono3py 4.13 and FourPhonon 1.3, with our own scripts for the force constants", "known_error": "In our test on six metals, against the lattice's part in published calculations that have the electrons' scattering, three came within 15% and three were about 2 to 4 times too high, and four carbides and nitrides that we checked for their high values were 4 to 9 times too high."}, "notes": ["The crystal is taken as perfectly ordered, and any mixing of its elements on one kind of site, as in a solid solution, would usually lower the conductivity, and greatly if their masses differ widely.", "The conductivity is a mean over directions, for the perfect lattice as it is at 0 K, whether or not that survives to this temperature.", "The force constants were fitted to the forces in 90 randomly displaced supercells, without the long-range forces of Born charges, which need a gap.", "Across weak bonds the value is the least sure: in three layered crystals, other random supercells moved it by 11 to 24%, and the ratio of the best direction to the worst by up to 37%.", "The strongest bonds set the cubic forces' share, which says little of a loosely held atom.", "The carriers' medians are weighted by the heat that each mode carries, and that of the free path needn't be the product of the other two. These medians follow whichever modes still carry the heat, so more scattering can raise them.", "The carriers' speed along a direction is only its part that way, and the figures that name no direction are of the mean.", "Branches are counted from the lowest at each wavevector.", "The phonons' mesh has 729 wavevectors, and a listed mode's share of the heat is that of all its equivalent wavevectors together. The modes nearest Γ also stand for the longer waves that the mesh misses, so their shares, and those of the lowest frequencies, depend on the mesh.", "Tunnelling between branches is in the conductivity, and is left out of the shares of the heat and of the medians.", "An element's sites are numbered in the order in which the structure lists them.", "The heat capacity and the diffusivity too are the vibrations' alone.", "The supercells' electrons are smeared by 0.2 eV, which weakens any anomaly that comes from the Fermi surface.", "Wavevectors q are in the reciprocal axes of the conventional cell.", "The values leave out spin–orbit coupling."], "caution": "Some of these results are doubtful; see the notes after them.", "structure": {"cell": {"a": 7.429, "c": 17.785}, "sites": [["Ta", "3a", 0, 0, 0], ["Sb", "9e", 0.5, 0, 0], ["S", "6c", 0, 0, 0.2465], ["S", "18h", 0.1561, 0.8439, 0.0798]], "relaxed_in": "r²SCAN+rVV10", "starting_structure": "a calculated one from the Alexandria database"}, "values": {"conductivity_W_per_m_K": 3.5, "conductivity_by_axis_W_per_m_K": {"a": 4.8, "b": 4.8, "c": 1.0}, "isotopically_pure_conductivity_W_per_m_K": 3.5, "conductivity_in_100_nm_grains_W_per_m_K": 2.4, "conductivity_by_axis_within_one_100_nm_grain_W_per_m_K": {"a": 3.3, "b": 3.3, "c": 0.58}, "frequency_below_which_heat_is_carried_in_100_nm_grains_cm-1": {"50%": 48, "90%": 107}, "percent_of_heat_by_the_lowest_three_branches_in_100_nm_grains": 53, "lattice_thermal_diffusivity_mm2_per_s": 2.2, "isochoric_heat_capacity_MJ_per_m3_K": 1.62, "heat_carriers": {"median_free_path_nm": 38, "median_speed_km_per_s": 2.7, "median_lifetime_ps": 18, "percent_of_heat_capacity_that_carries_half_the_heat": 1.2}, "heat_carriers_along_the_best_direction": {"median_speed_km_per_s": 2.5, "median_lifetime_ps": 16, "percent_of_heat_capacity_that_carries_half_the_heat": 0.68}, "heat_carriers_along_the_worst_direction": {"median_speed_km_per_s": 1.4, "median_lifetime_ps": 39, "percent_of_heat_capacity_that_carries_half_the_heat": 0.13}, "frequency_below_which_heat_is_carried_cm-1": {"50%": 34, "90%": 96}, "percent_of_heat_by_frequency_cm-1": {"0 to 20": 15, "20 to 40": 43, "40 to 60": 14, "60 to 80": 9, "80 to 100": 9, "100 to 120": 3, "120 to 140": 2, "over 140": 4}, "percent_of_heat_by_branch": {"1": 19, "2": 26, "3": 21, "4": 5, "5": 2, "6": 8, "7 to 36": 19}, "modes_that_carry_the_most_heat": [{"branch": 3, "at": "q = (1/9, 0, 0)", "equivalent_wavevectors": 6, "frequency_cm-1": 29, "speed_km_per_s": 5.0, "lifetime_ps": 38, "percent_of_heat": 5.8}, {"branch": 3, "at": "q = (0, 1/9, 1/3)", "equivalent_wavevectors": 6, "frequency_cm-1": 30, "speed_km_per_s": 4.6, "lifetime_ps": 38, "percent_of_heat": 4.9}, {"branch": 3, "at": "q = (1/9, 0, 1/3)", "equivalent_wavevectors": 6, "frequency_cm-1": 31, "speed_km_per_s": 4.7, "lifetime_ps": 30, "percent_of_heat": 4.0}, {"branch": 2, "at": "q = (1/9, 0, 0)", "equivalent_wavevectors": 6, "frequency_cm-1": 17, "speed_km_per_s": 3.0, "lifetime_ps": 61, "percent_of_heat": 3.3}, {"branch": 2, "at": "q = (1/9, 0, 1/3)", "equivalent_wavevectors": 6, "frequency_cm-1": 18, "speed_km_per_s": 2.7, "lifetime_ps": 55, "percent_of_heat": 2.4}, {"branch": 2, "at": "q = (0, 1/9, 1/3)", "equivalent_wavevectors": 6, "frequency_cm-1": 20, "speed_km_per_s": 2.7, "lifetime_ps": 39, "percent_of_heat": 1.8}, {"branch": 2, "at": "q = (1/9, 1/9, 1/3)", "equivalent_wavevectors": 12, "frequency_cm-1": 30, "speed_km_per_s": 2.8, "lifetime_ps": 20, "percent_of_heat": 1.5}, {"branch": 3, "at": "q = (1/9, 0, 2/3)", "equivalent_wavevectors": 6, "frequency_cm-1": 34, "speed_km_per_s": 3.6, "lifetime_ps": 23, "percent_of_heat": 1.4}], "heat_capacity_weighted_anharmonic_linewidth_percent_of_frequency": 4.0, "cubic_forces_at_classical_thermal_displacements_percent_of_harmonic": 18, "four_phonon_percent_of_heat_carrying_phonons_scattering": 10, "tunnelling_percent_of_conductivity": 8}, "ground_state": {"method": "r²SCAN+rVV10", "program": "dft", "energy_above_hull_meV_per_atom": 50, "magnetic_order": "none"}, "notes_on_the_results": {"notes": ["Its phonons live so long that scattering by electrons, which is left out, may well dominate. So the conductivity may be several times too high, and fall too fast with temperature.", "In r²SCAN+rVV10 the crystal has no gap, or one of under 0.1 eV. Heat that electrons carry, which is most of a good metal's, is left out, and so is their scattering of phonons. In our test, InAs, InSb and black phosphorus, whose calculated gaps are under 0.1 eV, came within 13% of their measured conductivities. Cu, TiC and θ-TaN came within 15% of the lattice's part in published calculations that have that scattering, but W was 4 times as high. Al was about 2 to 3.5 times as high as published even without it. TiN, HfN, TaC and NbC, which were checked for their high values, were 4 to 9 times as high as published lattice parts.", "The conductivity would be 11% higher without four-phonon scattering, and 3% lower in the relaxation-time approximation.", "Our own correction for the longest sound waves, which phono3py's mesh samples poorly, gives 10% of the conductivity.", "The grains' walls are taken to scatter every phonon. The conductivity in grains includes 0.27 W/(m K) of tunnelling, which was calculated again with the walls' scattering added to the modes' widths. The values by axis within one grain include tunnelling.", "Tunnelling isn't calculated again for the mean values without four-phonon scattering and with one isotope of each element, but is held at 0.27 W/(m K).", "By the fitted force constants, the lowest optical mode at Γ is 47 cm⁻¹, moving the atoms mostly along c, with 65% of its kinetic energy on Ta and 26% on Sb; and the lowest mode of the waves that double the cell, at q = (0, 0, 3/2), is 22 cm⁻¹, moving the atoms mostly perpendicular to c, with 47% of its kinetic energy on Sb, 29% on S (22% on S2) and 24% on Ta. Under 40 cm⁻¹ the fit can be off by tens of cm⁻¹, and can hide a weak instability. A mode can be low because its atoms are heavy, so these shares needn't show which atom is held most loosely.", "At 300 K its phonons are strongly damped. Heat then also shifts their frequencies, which is left out, and can change the value by a third or more.", "A separate calculation of its harmonic spectrum, by frozen waves, found no imaginary mode at its own wavevectors."]}, "run_times": {"this_property": ["Drawing of randomly displaced supercells: 3 s on 4 vCPUs (Intel Xeon).", "r²SCAN+rVV10 single point, 94 runs: from 16 s (48 atoms, 16 k-points) to 56 s (60 atoms, 36 k-points) on 16 vCPUs (AMD EPYC), summing to 41 min.", "phono3py and FourPhonon, phonon Boltzmann transport with three-phonon scattering and randomly sampled four-phonon processes, after a fit of force constants to given forces (12 atoms, 729 three-phonon q-points): 2.6 min on 16 vCPUs (Intel Xeon).", "Together these used 12 vCPU-hours."]}}